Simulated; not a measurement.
{"formula": "C17H15N7O", "space_group": "P-1", "property": "relaxed structure and formation energy", "method": {"name": "r²SCAN+rVV10", "program": "dft", "known_error": "On molecular and organic crystals with hydrogen in our tests, none with a Hubbard U, it put 14 formation energies 0.1 eV per atom below their measured enthalpies, and made volumes 5% too small, on average. Its competing phases and elements may have used any of our builds. Put on one zero, their energies agreed within 0.13 meV per atom in nine of ten, but about one magnetic run in fifty ended in another state."}, "notes": ["The hull is built from a list of measured and predicted phases of these elements, in the same method. Most of those were relaxed by a learned potential and then loosely by DFT, which in a few left the potential's cell as it was.", "The formation energy leaves out zero-point energy, which matters with so much hydrogen, and in our tests those of compounds rich in N–H bonds lay 0.06 to 0.19 eV per atom below their measured enthalpies.", "The cohesive energy is relative to free atoms, and not to free molecules.", "An organic compound can lie far above the hull and still keep, since its bonds change only over high barriers.", "The groups are judged by their atoms' distances, and leave out bonds to metals.", "A label such as C1 counts that element's sites, in the structure's order.", "The formation energy is relative to graphite, H₂ molecules, O₂ molecules and N₂ molecules.", "Our list of phases has no other structure of this formula, so none was compared.", "In a crystal of molecules, the gap in r²SCAN+rVV10 was typically 35 to 45% narrower than by G₀W₀ in our tests."], "values": {"formation_energy_eV_per_atom": -0.008, "energy_above_hull_meV_per_atom": 245, "cohesive_energy_eV_per_atom": 5.07, "band_gap_eV": 2.87, "gap_is_direct": false, "least_direct_gap_eV": 2.89, "density_g_per_cm3": 1.49, "volume_Å3_per_atom": 9.27, "magnetic_order": "none", "covalent_groups_of_non_metals_per_formula_unit": {"C2H3N": 1, "C15H12N6O": 1}, "dimensions_of_bonding": 0, "is_polar": false, "nearest_neighbours_Å": {"H–N": 1.02, "C–H": 1.08, "C–N": 1.16, "C–O": 1.23}, "neighbours": {"C1": "1 N at 1.16 Å and 1 C at 1.44 Å (N–C–C 179°)", "C2, C5, C6 and C14": "1 N at 1.34 to 1.36 Å and 2 C at 1.39 to 1.47 Å", "C3": "1 O at 1.23 Å, 1 N at 1.37 Å and 1 C at 1.47 Å", "C4, C13 and C16": "1 H at 1.08 to 1.09 Å, 1 N at 1.29 to 1.33 Å and 1 C at 1.39 to 1.46 Å (N–C–C 120 to 124°)", "C7, C8, C9, C11, C12, C15 and C17": "1 H at 1.08 Å and 2 C at 1.38 to 1.40 Å (C–C–C 105 to 119°)", "C10": "3 H (2 at 1.09 and 1 at 1.10 Å) and 1 C at 1.44 Å", "H1, H2, H3, H4, H6, H7, H9, H10, H11, H12, H13, H14 and H15": "1 C at 1.08 to 1.10 Å", "H5": "1 N at 1.04 Å, facing 1 N at 1.90 Å (N–H···N 168°)", "H8": "1 N at 1.02 Å, facing 1 O at 2.34 Å (N–H···O 138°)", "O": "1 C at 1.23 Å", "N1 and N7": "2 C at 1.33 to 1.35 Å (118° apart)", "N2 and N3": "1 H at 1.02 to 1.04 Å, 1 N at 1.33 to 1.35 Å and 1 C at 1.36 to 1.37 Å (N–N–C 113 to 120°)", "N4 and N5": "1 C at 1.29 to 1.34 Å and 1 N at 1.33 to 1.35 Å (C–N–N 105 to 116°)", "N6": "1 C at 1.16 Å"}, "lowest_mixture_of_other_formulas": [{"formula": "C", "share_of_atoms": 0.375}, {"formula": "NH3", "space_group": "P2_13", "share_of_atoms": 0.3, "formation_energy_eV_per_atom": -0.365, "structure_is_from": "the Materials Project"}, {"formula": "C3H6N6", "space_group": "P2_1/c", "share_of_atoms": 0.188, "formation_energy_eV_per_atom": -0.23}, {"formula": "NH4CH2O2N", "space_group": "Ibam", "share_of_atoms": 0.138, "formation_energy_eV_per_atom": -0.731, "structure_is_from": "the Materials Project"}], "energy_above_that_mixture_meV_per_atom": 245}, "structure": {"cell": {"a": 5.326, "b": 10.581, "c": 14.37, "alpha": 112.49, "beta": 95.72, "gamma": 92.51}, "sites": [["C", "2i", -0.0195, 0.1769, 0.0619], ["C", "2i", 0.0111, 0.2857, 0.4876], ["C", "2i", 0.0369, 0.3343, 0.4058], ["C", "2i", 0.0476, 0.0217, 0.7739], ["C", "2i", 0.0683, 0.1826, 0.5943], ["C", "2i", 0.1414, 0.1009, 0.6526], ["C", "2i", 0.1744, 0.2033, 0.5165], ["C", "2i", 0.1999, 0.4581, 0.8518], ["C", "2i", 0.22, 0.3919, 0.9182], ["C", "2i", 0.2235, 0.2262, 0.123], ["C", "2i", 0.2561, 0.9453, 0.7622], ["C", "2i", 0.3581, 0.0294, 0.637], ["C", "2i", 0.3658, 0.4996, 0.7077], ["C", "2i", 0.3782, 0.439, 0.7834], ["C", "2i", 0.4137, 0.949, 0.6917], ["C", "2i", 0.4143, 0.7039, 0.1543], ["C", "2i", 0.4172, 0.3095, 0.9158], ["H", "2i", 0.0786, 0.977, 0.1708], ["H", "2i", 0.0472, 0.5213, 0.8491], ["H", "2i", 0.0814, 0.4023, 0.9705], ["H", "2i", 0.2048, 0.2508, 0.2032], ["H", "2i", 0.2469, 0.7225, 0.3314], ["H", "2i", 0.2925, 0.8844, 0.8071], ["H", "2i", 0.2612, 0.7697, 0.1609], ["H", "2i", 0.3318, 0.6123, 0.5868], ["H", "2i", 0.3439, 0.1655, 0.4848], ["H", "2i", 0.2973, 0.3199, 0.1164], ["H", "2i", 0.3562, 0.1481, 0.0959], ["H", "2i", 0.4813, 0.0384, 0.5839], ["H", "2i", 0.4426, 0.2541, 0.965], ["H", "2i", 0.4237, 0.1108, 0.3206], ["H", "2i", 0.5215, 0.4847, 0.6613], ["O", "2i", 0.233, 0.326, 0.366], ["N", "2i", 0.0119, 0.9032, 0.28], ["N", "2i", 0.1418, 0.7467, 0.392], ["N", "2i", 0.1737, 0.6128, 0.6218], ["N", "2i", 0.1737, 0.5639, 0.6958], ["N", "2i", 0.18, 0.6832, 0.4557], ["N", "2i", 0.2139, 0.8639, 0.9869], ["N", "2i", 0.4311, 0.6414, 0.2193]], "relaxed_in": "r²SCAN+rVV10", "before_relaxation": {"source": "a measured one from the Crystallography Open Database", "space_group": "P-1", "cell": {"a": 5.366, "b": 10.819, "c": 14.774, "alpha": 110.78, "beta": 95.36, "gamma": 92.32}, "sites": [["C", "2i", 0.0083, 0.1858, 0.0651], ["C", "2i", 0.0107, 0.2844, 0.4865], ["C", "2i", 0.0336, 0.3327, 0.4068], ["C", "2i", 0.049, 0.0304, 0.7713], ["C", "2i", 0.0686, 0.1821, 0.5909], ["C", "2i", 0.1378, 0.103, 0.649], ["C", "2i", 0.1695, 0.2017, 0.5142], ["C", "2i", 0.2097, 0.4588, 0.8438], ["C", "2i", 0.2328, 0.3984, 0.9108], ["C", "2i", 0.2428, 0.2237, 0.1268], ["C", "2i", 0.2491, 0.9519, 0.7586], ["C", "2i", 0.3474, 0.0283, 0.6334], ["C", "2i", 0.361, 0.4963, 0.7003], ["C", "2i", 0.3773, 0.4366, 0.7744], ["C", "2i", 0.4001, 0.9516, 0.6884], ["C", "2i", 0.4159, 0.7012, 0.163], ["C", "2i", 0.4256, 0.3176, 0.9082], ["H", "2i", 0.054, 0.964, 0.177], ["H", "2i", 0.085, 0.506, 0.837], ["H", "2i", 0.137, 0.418, 0.969], ["H", "2i", 0.2118, 0.2511, 0.1937], ["H", "2i", 0.213, 0.726, 0.346], ["H", "2i", 0.276, 0.898, 0.796], ["H", "2i", 0.285, 0.763, 0.167], ["H", "2i", 0.301, 0.598, 0.585], ["H", "2i", 0.308, 0.165, 0.487], ["H", "2i", 0.3291, 0.2957, 0.1159], ["H", "2i", 0.3443, 0.1495, 0.1119], ["H", "2i", 0.437, 0.027, 0.579], ["H", "2i", 0.442, 0.269, 0.96], ["H", "2i", 0.467, 0.104, 0.325], ["H", "2i", 0.483, 0.481, 0.6588], ["O", "2i", 0.227, 0.3239, 0.3664], ["N", "2i", 0.0091, 0.8963, 0.2822], ["N", "2i", 0.1402, 0.7473, 0.3959], ["N", "2i", 0.1719, 0.612, 0.6184], ["N", "2i", 0.1738, 0.5619, 0.6909], ["N", "2i", 0.178, 0.6841, 0.4585], ["N", "2i", 0.1788, 0.8447, 0.9843], ["N", "2i", 0.4354, 0.6442, 0.2294]]}}, "measured": ["Measured at 120 K: a = 5.366 Å, b = 10.819 Å, c = 14.774 Å, α = 110.78°, β = 95.36° and γ = 92.32° (Bala et al., Crystal Growth & Design, 2013; COD 4508519). The relaxed volume is 6.8% smaller. In the measured cell, the relaxed fractional coordinates put every atom but H within 0.27 Å of its measured place, and every H within 0.35 Å. A measured place of H is often rough, above all where it was found with X-rays, which hardly see H and put it too near the atom that it is bonded to."], "notes_on_the_results": {"notes": ["DFT reaches this structure both by itself and after a learned potential has taken the relaxation's first steps. No distortion of lower symmetry was looked for, except any that an order of spins or orbitals brings, so the crystal may be unstable against one.", "Its volume ends 7% smaller than in the measured structure from which it began. The calculation leaves out thermal and zero-point expansion.", "The strongest bonds, judged by their lengths, form separate C₁₅H₁₂ON₆ and C₂H₃N groups, and the shortest contact between those is H–N at 1.90 Å. That joins two of one kind of part, and not parts of different kinds. Between atoms other than H it is N–N at 2.93 Å.", "No moments survive from a start with parallel spins.", "The band gap is indirect, from a point near k = (0.02, 0.25, −0.47) to the zone-boundary point k = (0.5, −0.5, 0). The least direct gap lies at a point near k = (0.48, 0.31, 0.05). Here k is in the reciprocal axes of the conventional cell."]}, "run_times": {"relaxation_and_ground_state": ["The learned potential PET-MAD, first guess at the structure, which DFT may not use (80 atoms): 66 s on 4 vCPUs (AMD EPYC).", "r²SCAN+rVV10 single point, 2 runs (80 atoms, 16 k-points, spin-polarised): 30 to 41 s each on 16 vCPUs (Intel Xeon).", "r²SCAN+rVV10 relaxation, 4 runs (80 atoms): from 13 s (16 k-points, 2 steps) to 74 s (72 k-points, 2 steps) on 16 vCPUs, summing to 3.3 min.", "r²SCAN+rVV10 single point with band energies, 2 runs (80 atoms, 16 k-points): 82 s (bands at 87 k-points) and 89 s (bands at 69 k-points) on 16 vCPUs (Intel Xeon).", "Together these used 2.0 vCPU-hours."]}}